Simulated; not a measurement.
{"formula": "WMnPd6", "space_group": "P4/mmm", "property": "electric field gradients and quadrupole couplings", "method": {"name": "r²SCAN", "program": "our DFT code", "known_error": "In our tests on 74 crystals, none a known magnet or with a U, 83 quadrupole couplings lay typically 10% from the measured ones, but small ones can be far off, and in four salts with nearly degenerate d orbitals Fe's Mössbauer splittings were mostly 1.6 to 3 times too large."}, "notes": ["The gradients are for atoms at rest. Vzz is the tensor's principal value of largest size. A coupling is the size of eQVzz/h, for the isotope's tabulated quadrupole moment Q (Stone, IAEA, INDC(NDS)-0833, 2021). A site's number counts its element's sites in the structure's order.", "Spin–orbit coupling is left out, which can move the gradients at and beside W. In our tests it moved some heavy elements' by next to nothing, and Bi's in Bi₂Se₃ by over half.", "We haven't compared a gradient at W with measurement, so the known error doesn't cover it.", "The gradients are those of the magnetic state, whose order, uneven filling of the orbitals or slight distortion can give a site a gradient or an asymmetry that the structure's symmetry forbids. Where it makes a site's atoms differ, the largest is given. An NQR line leaves out the hyperfine field of that order, which would split it.", "The remaining notes are on the crystal's structure and ground state.", "r²SCAN can give a metal moments that are too large, or that the real one lacks, and can choose the wrong order."], "caution": "Some of these results are doubtful; see the notes after them.", "values": {"sites": {"W": {"Vzz_1e21_V_per_m2": 4.1, "asymmetry": 0.0}, "Mn": {"Vzz_1e21_V_per_m2": 1.1, "asymmetry": 0.0, "Vzz_axis": "along c", "isotope": "55Mn", "quadrupole_coupling_size_MHz": 8.77, "highest_NQR_line_MHz": 2.63}, "Pd1": {"Vzz_1e21_V_per_m2": -7.35, "asymmetry": 0.0, "isotope": "105Pd", "quadrupole_coupling_size_MHz": 117, "highest_NQR_line_MHz": 35.2}, "Pd2": {"Vzz_1e21_V_per_m2": -4.36, "asymmetry": 0.0, "isotope": "105Pd", "quadrupole_coupling_size_MHz": 69.6, "highest_NQR_line_MHz": 20.9}, "Pd3": {"Vzz_1e21_V_per_m2": -7.54, "asymmetry": 0.32, "isotope": "105Pd", "quadrupole_coupling_size_MHz": 120, "highest_NQR_line_MHz": 35.4}}}, "structure": {"cell": {"a": 3.9, "c": 7.83}, "sites": [["W", "1a", 0, 0, 0], ["Mn", "1b", 0, 0, 0.5], ["Pd", "1c", 0.5, 0.5, 0], ["Pd", "1d", 0.5, 0.5, 0.5], ["Pd", "4i", 0, 0.5, 0.2418]], "relaxed_in": "r²SCAN", "starting_structure": "a calculated one from the Alexandria database"}, "ground_state": {"method": "r²SCAN", "program": "our DFT code", "energy_above_hull_meV_per_atom": 16, "magnetic_order": "ferromagnetic"}, "notes_on_the_results": {"notes": ["By Löwdin's projections, Mn's d orbitals hold 5.39 electrons, and dxy + dx²−y² − (dxz + dyz)/2 − dz² is +0.02, with z along the axis of Vzz. These counts move charge from anions to cations, so they compare only between sites with like neighbours, and to about 0.03 electron. A positive imbalance makes Vzz more positive, but uneven p orbitals, which aren't counted, often outweigh it.", "The gradient at Pd1, Pd2 and Pd3 is what is left of large parts that cancel. In our repeats of gradients over 0.3 × 10²¹ V/m² that passed our other checks, our DFT code's and VASP's sizes differed by over a quarter at 3 of 36 sites of Pd and 12 of 55 of Pt.", "At W, Pd1, Pd2 and Pd3, a coarser mesh of k-points may change the gradient by up to a quarter, or by 0.04 × 10²¹ V/m² where it is small."]}, "run_times": {"this_property": ["Our DFT code, r²SCAN single point with electric field gradients, 2 runs (8 atoms, spin-polarised): 39 s (1,536 k-points) and 66 s (3,150 k-points) on 16 vCPUs (AMD EPYC).", "Our DFT code, r²SCAN single point (8 atoms, 800 k-points, spin-polarised): 74 s on 4 vCPUs (AMD EPYC).", "Together these used 33 vCPU-minutes."]}}